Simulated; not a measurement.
{"formula": "Ag2ZnSnS4", "space_group": "I-4", "property": "Seebeck coefficient against doping and temperature", "of": {"carriers": "holes"}, "method": {"name": "Boltzmann equation at a constant relaxation time, on r²SCAN's bands with spin–orbit coupling", "program": "The DFT code and BoltzTraP2 26.3.1", "known_error": "In our tests on 18 doped crystals with gaps under 1 eV in r²SCAN, it missed 76 measured coefficients by 24 μV/K in the median, and nine in ten by under 100."}, "notes": ["BoltzTraP2 interpolated the bands from 201 k-points that symmetry leaves distinct, and misses further points near the edges by about 1 meV.", "Each mass is that of one parabolic band with as many holes and the same conductivity or Seebeck coefficient. Those are of the holes alone, and count the undoped crystal's own among them.", "The values without an axis are for grains of all orientations side by side.", "While one sign of carrier conducts, the coefficient depends on how the relaxation time changes with energy, and not on its length. The second set of values has scattering in proportion to the density of states, which in doped crystals missed measurements by more, nearly always falling short, and sometimes had the wrong sign.", "Doping only moves the Fermi level in the static crystal's bands, which is crude at 10²¹ per cm³. Phonon drag and polarons are left out, and whether the crystal can be so doped or so heated isn't calculated.", "The remaining notes are on the crystal's structure and ground state.", "r²SCAN puts Cu's and Ag's filled d levels too high, so such a compound's gap is typically 0.6 to 1.1 eV too narrow, and can close."], "caution": "Some of these results are doubtful; see the notes after them.", "values": {"net_doping_per_cm3": [1e+18, 1e+19, 1e+20, 1e+21], "seebeck_coefficient_microvolt_per_K": {"300 K": [504, 314, 166, 71], "600 K": [660, 463, 278, 128], "900 K": [600, 537, 344, 170]}, "seebeck_coefficient_with_scattering_by_density_of_states_microvolt_per_K": {"300 K": [389, 199, 61, 19], "600 K": [528, 333, 155, 44], "900 K": [-369, 378, 227, 79]}, "seebeck_coefficient_by_axis_microvolt_per_K": {"a": {"300 K": [540, 347, 184, 71], "600 K": [675, 478, 288, 129], "900 K": [610, 544, 350, 171]}, "c": {"300 K": [466, 277, 138, 71], "600 K": [634, 438, 258, 126], "900 K": [581, 523, 333, 166]}}, "conductivity_over_relaxation_time_1e18_per_ohm_m_s": {"300 K": [0.034, 0.33, 2.8, 21], "600 K": [0.025, 0.25, 2.4, 19], "900 K": [0.022, 0.2, 1.9, 16]}, "conductivity_over_relaxation_time_by_axis_1e18_per_ohm_m_s": {"a": {"300 K": [0.026, 0.26, 2.6, 22], "600 K": [0.023, 0.23, 2.3, 20], "900 K": [0.022, 0.19, 1.9, 17]}, "c": {"300 K": [0.05, 0.47, 3.3, 20], "600 K": [0.028, 0.27, 2.5, 18], "900 K": [0.022, 0.2, 1.9, 16]}}, "undoped_seebeck_coefficient_microvolt_per_K": {"600 K": -568, "900 K": -392}, "undoped_seebeck_coefficient_with_scattering_by_density_of_states_microvolt_per_K": {"600 K": -794, "900 K": -519}, "undoped_seebeck_coefficient_by_axis_microvolt_per_K": {"a": {"600 K": -572, "900 K": -387}, "c": {"600 K": -561, "900 K": -402}}, "undoped_conductivity_over_relaxation_time_1e18_per_ohm_m_s": {"600 K": 0.00042, "900 K": 0.018}, "undoped_conductivity_over_relaxation_time_by_axis_1e18_per_ohm_m_s": {"a": {"600 K": 0.0004, "900 K": 0.018}, "c": {"600 K": 0.00045, "900 K": 0.02}}, "undoped_carriers_of_each_sign_per_cm3": {"600 K": 2500000000000000.0, "900 K": 1.2e+17}, "fermi_level_below_the_valence_band_top_eV": {"300 K": [-0.08, -0.02, 0.06, 0.2], "600 K": [-0.24, -0.12, 0.0, 0.17], "900 K": [-0.44, -0.26, -0.08, 0.13]}, "conductivity_mass_in_electron_masses": {"300 K": [0.82, 0.85, 0.99, 1.3], "600 K": [1.1, 1.1, 1.2, 1.5], "900 K": [1.4, 1.4, 1.5, 1.7]}, "seebeck_mass_in_electron_masses": {"300 K": [1.1, 1.1, 1.5, 2.4], "600 K": [1.8, 1.8, 2.0, 2.5], "900 K": [2.2, 2.2, 2.2, 2.4]}, "highest_power_factor_over_relaxation_time_1e10_W_per_m_K2_s": {"300 K": 11, "600 K": 31, "900 K": 47}, "doping_at_that_power_factor_per_cm3": {"300 K": 6e+20, "600 K": 1e+21, "900 K": 1e+21}, "seebeck_coefficient_at_that_power_factor_microvolt_per_K": {"300 K": 90, "600 K": 130, "900 K": 170}, "with_a_coefficient_of_at_least_100_microvolt_per_K": {"highest_power_factor_over_relaxation_time_1e10_W_per_m_K2_s": {"300 K": 11}, "doping_at_that_power_factor_per_cm3": {"300 K": 4e+20}, "seebeck_coefficient_at_that_power_factor_microvolt_per_K": {"300 K": 100}}, "gap_of_these_bands_eV": 0.95}, "structure": {"cell": {"a": 5.818, "c": 10.861}, "sites": [["Ag", "2a", 0, 0, 0], ["Ag", "2c", 0, 0.5, 0.25], ["Zn", "2b", 0, 0, 0.5], ["Sn", "2d", 0, 0.5, 0.75], ["S", "8g", 0.2238, 0.2448, 0.6213]], "relaxed_in": "r²SCAN", "starting_structure": "a calculated one from the Alexandria database"}, "ground_state": {"method": "r²SCAN", "program": "dft", "energy_above_hull_meV_per_atom": 0, "magnetic_order": "none"}, "notes_on_the_results": {"notes": ["The undoped crystal's own electrons and holes change the coefficient by 10 μV/K or more up to 10¹⁸ per cm³ at 900 K, and the second set's often at heavier doping and lower temperature too. Those values hang on the gap, and on giving electrons and holes the same relaxation time. r²SCAN usually makes a gap too narrow. HSE06 gives these bands a gap of 1.63 eV.", "The bands have a gap of 0.95 eV, against a gap of 0.96 eV without spin–orbit coupling.", "Within 0.3 eV of their top, the valence bands have maxima at Γ (one valley), at Γ (one valley, 0.21 eV lower) and at Γ (one valley, 0.23 eV lower).", "The undoped values hang on the gap, and the coefficient above all on the assumption that electrons and holes have the same relaxation time. At 600 K they hold only for a perfect crystal, since a real one's defects can outnumber so few carriers. At 600 K the coefficient can be tens of μV/K off, since the sums count no state over 18 kT from the Fermi level. At 300 K the gap is too wide for the sums to give them.", "The highest power factor is sought among the dopings of 10¹⁷ to 10²¹ per cm³ that give the coefficient the carriers' own sign, and leave the Fermi level within 0.5 eV of the gap. At 900 K it is still rising at one of those limits. At 300 K its coefficient is under 100 μV/K in size, so the carriers' own conduction of heat would leave a poor thermoelectric."]}, "run_times": {"this_property": ["r²SCAN+SOC single point with band energies, 4 runs (8 atoms, 5×5×5 k-mesh): from 10 s (bands at 15 k-points) to 24 s (bands at 101 k-points) on 16 vCPUs (AMD EPYC), summing to 67 s.", "BoltzTraP2, band interpolation and Boltzmann transport (8 atoms, 12 bands, 201 irreducible k-points): 16 s on 4 vCPUs (AMD EPYC).", "BoltzTraP2, band interpolation and search for valleys (8 atoms, 12 bands, 201 irreducible k-points): 15 s on 4 vCPUs (AMD EPYC).", "Together these used 20 vCPU-minutes."]}}